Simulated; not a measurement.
{"formula": "Cu5NiCl12", "space_group": "C2/m", "property": "magnetic ground state among collinear orders", "method": {"name": "r²SCAN+U+rVV10 (U = 3 eV on Cu and 2.4 eV on Ni)", "program": "dft", "known_error": "On oxides and halides with a U in our tests, it told rightly whether a magnet has a net moment or is an antiferromagnet in 158 of 184, missed measured ordered moments by 0.3 μB on average, and gave an order to 10 of 11 that really have none. Its competing phases and elements may have used any of our builds. Put on one zero, their energies agreed within 0.13 meV per atom in nine of ten, but about one magnetic run in fifty ended in another state."}, "notes": ["The moments are spins alone, and a site's is that within a sphere whose radius is about 0.4 of its atom's shortest bond.", "A label such as Cu1 counts that element's sites, in the structure's order.", "In our tests on five chlorides and bromides, the gap in r²SCAN with a U was up to 1.5 eV too narrow.", "Where Cu is beyond divalent, the gap and the moments can be false: r²SCAN with a U gave both to LaCuO₃, whose films are paramagnetic metals (Wang et al., arXiv:2504.07369, 2025)."], "caution": "Some of these results are doubtful; see the notes after them.", "values": {"magnetic_order": "antiferromagnetic", "kind_of_order_is_decided_in_this_method": false, "net_moment_μB_per_formula_unit": 0.0, "site_moments_μB": {"Cu1": [0.58, -0.58], "Cu2": [0.59, -0.59], "Cu3": [0.59, -0.59], "Ni": [1.66, -1.66], "Cl1": [0.04, -0.04], "Cl3": [0.13, -0.13], "Cl4": [0.16, -0.16]}, "list_of_orders": [{"order": "the ground state's order (spins opposed in none of the Cu3–Ni pairs at 3.32 Å, none of the Cu1–Cu2 pairs at 3.33 Å, all of the Cu2–Cu2 pairs at 3.33 Å and all of the Cu1–Ni pairs at 6.06 Å)", "energy_meV_per_magnetic_atom": -1.7}, {"order": "spins opposed in none of the Cu3–Ni pairs at 3.32 Å, none of the Cu1–Cu2 pairs at 3.33 Å, all of the Cu2–Cu2 pairs at 3.33 Å and none of the Cu1–Ni pairs at 6.06 Å", "energy_meV_per_magnetic_atom": -1.7}, {"order": "spins opposed in none of the Cu3–Ni pairs at 3.32 Å, none of the Cu1–Cu2 pairs at 3.33 Å, none of the Cu2–Cu2 pairs at 3.33 Å and all of the Cu1–Ni pairs at 6.06 Å", "energy_meV_per_magnetic_atom": -1.3}, {"order": "parallel spins", "energy_meV_per_magnetic_atom": 0}, {"order": "spins opposed in all of the Cu3–Ni pairs at 3.32 Å, none of the Cu1–Cu2 pairs at 3.33 Å, none of the Cu2–Cu2 pairs at 3.33 Å and all of the Cu1–Ni pairs at 6.06 Å", "energy_meV_per_magnetic_atom": 0.9}, {"order": "Cu opposed to Ni (spins opposed in all of the Cu3–Ni pairs at 3.32 Å, none of the Cu1–Cu2 pairs at 3.33 Å, none of the Cu2–Cu2 pairs at 3.33 Å and all of the Cu1–Ni pairs at 6.06 Å)", "energy_meV_per_magnetic_atom": 3.8}]}, "structure": {"cell": {"a": 6.525, "b": 9.98, "c": 11.754, "beta": 102.63}, "sites": [["Cu", "2a", 0, 0, 0], ["Cu", "4g", 0, 0.3329, 0], ["Cu", "4h", 0, 0.1689, 0.5], ["Ni", "2d", 0, 0.5, 0.5], ["Cl", "4i", 0.1132, 0, 0.3926], ["Cl", "4i", 0.333, 0, 0.8806], ["Cl", "8j", 0.0797, 0.3294, 0.3789], ["Cl", "8j", 0.1674, 0.1667, 0.1189]], "relaxed_in": "r²SCAN+U+rVV10 (U = 3 eV on Cu and 2.4 eV on Ni)", "starting_structure": "a calculated one from the Alexandria database"}, "ground_state": {"method": "r²SCAN+U+rVV10", "program": "dft", "energy_above_hull_meV_per_atom": 13}, "notes_on_the_results": {"notes": ["By their coarse meshes of k-points, the list's energies can be several meV off.", "The magnetic order is undecided, since the lowest states are too close to rank with confidence. One of them has a net moment of 1.0 μB per formula unit, and the values are for another. Spins are parallel out to 3.30 Å, and opposed in all of the Cu2–Cu2 pairs at 3.34 Å and in all of the Cu3–Cu3 pairs at 3.37 Å. The spins form (111) layers 1.5 Å apart, three up and three down.", "This is the lowest state found from 50 collinear starts. The list's distances and energies, per Cu or Ni atom, are from rougher runs with fewer k-points, on the structure relaxed from parallel spins. With the two compared states relaxed and with the full k-points, this state lies 1.9 meV per Cu or Ni atom below parallel spins. The gap depends on the order: in r²SCAN+U+rVV10 and on the same k-points, another state, with a net moment of 1.0 μB per formula unit, has a gap that is 0.23 eV narrower. In the rougher runs, an opposed order at −1.7 meV per Cu or Ni atom has a gap in r²SCAN+U+rVV10 that is 0.34 eV wider than parallel spins'. The list leaves out further states, from −0.7 up.", "The electrons with a U may settle in several states, and this is the lowest that a search found in this cell."]}}